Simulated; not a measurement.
{"formula": "SiO2", "space_group": "P3_221", "property": "a dopant's or impurity's charge states, levels and formation energy", "of": {"defect": "Sr on Si's site"}, "series": ["Guests on Si's site in SiO2 (P3_221)", "Sr on Si's site in different crystals"], "results": {"r²SCAN": {"method": {"name": "r²SCAN supercell at one k-point, searched from several starting structures in PBEsol, corrected for its size, and set against HSE06's band edges", "program": "VASP 6.6.1 for the supercells and the alignment of the band edges, and our DFT code for the host's permittivities, gap in HSE06 and competing phases, with our own scripts for the search, the relaxations and the size correction", "known_error": "As it's run here, against 16 measured levels of s and p elements on a site (12 in Si or Ge), this method was 0.09 eV off on average, or 7% of the gap (34% at worst), where guessing mid-gap is 31% off. That passed our mark. It gave no value for 2 more. The tests of the method as it's run here weren't blind: the calculation, and our rules for which values count, were refined after results on those cases had been seen, though nothing was fitted to them. Formation energies were checked only for 8 interstitial 3d metals in Si, and were 0.43 eV (16%) from measured ones on average, and mostly too low.", "formation_energies": "They are VASP's, and aren't shifted to our DFT code's, since no repeat in that code gave one. Only one of the host's elements is set by our DFT code's formation energy of the host. VASP's PAW files here are lighter, and on 247 binary compounds such files' formation energies differed from our DFT code's by 2% on average, but by up to 0.6 eV an ion in oxides."}, "values": {"stable_charges": null, "transition_levels": null, "formation_energy_with_fermi_level_at_valence_band_top_eV": null, "formation_energy_with_fermi_level_in_mid_gap_eV": null}}, "HSE06": {"method": {"name": "HSE06 supercell at one k-point, with the atoms relaxed from where r²SCAN left them after a search in PBEsol, and also from where the other hybrid did, and corrected for its size", "program": "Our DFT code, after the semilocal runs in VASP 6.6.1, with our own scripts for the search, the relaxations and the size correction", "known_error": "As it's run here, against 18 measured levels of s and p elements on a site (13 in Si or Ge), this method was 0.08 eV off on average, or 9% of the gap (36% at worst), and mostly too high, where guessing mid-gap is 32% off. That passed our mark. The tests of the method as it's run here weren't blind: the calculation, and our rules for which values count, were refined after results on those cases had been seen, though nothing was fitted to them."}, "values": {"stable_charges": null, "transition_levels": null}}, "DD-RSH-CAM": {"method": {"name": "DD-RSH-CAM supercell at one k-point, with the atoms relaxed from where r²SCAN left them after a search in PBEsol, and also from where the other hybrid did, and corrected for its size", "program": "Our DFT code, after the semilocal runs in VASP 6.6.1, with our own scripts for the search, the relaxations and the size correction", "known_error": "As it's run here, against 16 measured levels of s and p elements on a site (13 in Si or Ge), this method was 0.10 eV off on average, or 10% of the gap (42% at worst), and mostly too high, where guessing mid-gap is 31% off. That passed our mark. It gave no value for 2 more. The tests of the method as it's run here weren't blind: the calculation, and our rules for which values count, were refined after results on those cases had been seen, though nothing was fitted to them."}, "values": {"stable_charges": null, "transition_levels": null}}}, "explaining_quantities": {"about": "These are for the first supercell, and the charges that came out stable, except those whose energy is only an estimate. Each functional relaxes from the last one's structure, and stops once it's predicted to gain under 8 meV more (16 in r²SCAN, after its first step), so distances may be a few hundredths of an Å off its own minimum, or still the last one's. One k-point can split bonds that should be equal, by as much as 6% for a soft centre in a narrow gap, and so a splitting of that size doesn't show a real distortion. A guest's move off its site may be false too. Orbitals are Kohn–Sham ones at the supercell's one k-point, which misses the band edges, and count from that functional's own valence-band top with no correction for the cell's charge, so they aren't transition levels. The nearest atoms needn't all be bonded.", "host_band_edges_on_r²SCAN's_structure_with_the_mean_potentials_aligned": {"r²SCAN": {"valence_band_top_eV": 0.0, "conduction_band_bottom_eV": 6.6}, "HSE06": {"valence_band_top_eV": -0.89, "conduction_band_bottom_eV": 6.9}}, "r²SCAN": {"moments_and_shares": "within VASP's atomic spheres", "nearest_atoms_of_the_replaced_atom_Å": {"O": [1.61, 1.61, 1.62, 1.62]}, "by_charge": {"+4": {"is_settled": false, "nearest_atoms_Å": {"O": [2.41, 2.45, 2.53, 2.55, 2.71, 2.77, 2.79, 2.94]}, "guest_off_its_site_Å": 2.24, "largest_move_of_a_host_atom_Å": 1.9, "the_cell's_moment_μB": 0, "highest_filled_orbital": {"eV": 0.35, "percent_on_the_guest": 0}, "lowest_empty_orbital": {"eV": 3.91, "percent_on_the_guest": 1}}, "+3": {"is_settled": false, "nearest_atoms_Å": {"O": [2.21, 2.43, 2.59, 2.68]}, "guest_off_its_site_Å": 2.0, "largest_move_of_a_host_atom_Å": 1.99, "the_cell's_moment_μB": 1, "moment_on_the_guest_μB": 0.0, "highest_filled_orbital": {"eV": 1.53, "percent_on_the_guest": 2}, "lowest_empty_orbital": {"eV": 2.98, "percent_on_the_guest": 0}}, "+1": {"is_settled": false, "nearest_atoms_Å": {"O": [2.34, 2.35, 2.53, 2.59, 2.64, 2.65, 2.72, 2.73]}, "guest_off_its_site_Å": 1.72, "largest_move_of_a_host_atom_Å": 1.52, "the_cell's_moment_μB": 1, "moment_on_the_guest_μB": -0.01, "highest_filled_orbital": {"eV": 0.89, "percent_on_the_guest": 2}, "lowest_empty_orbital": {"eV": 1.33, "percent_on_the_guest": 0}}, "0": {"is_settled": false, "nearest_atoms_Å": {"O": [2.27, 2.29, 2.53, 2.68, 2.69, 2.71, 2.72, 2.76]}, "guest_off_its_site_Å": 1.56, "largest_move_of_a_host_atom_Å": 1.54, "the_cell's_moment_μB": 0, "highest_filled_orbital": {"eV": 1.48, "percent_on_the_guest": 1}, "lowest_empty_orbital": {"eV": 4.85, "percent_on_the_guest": 1}}, "-1": {"is_settled": false, "nearest_atoms_Å": {"O": [2.2, 2.27, 2.3, 2.72]}, "guest_off_its_site_Å": 1.32, "percent_of_the_trapped_carrier_on_the_guest": 0}, "-2": {"is_settled": false, "nearest_atoms_Å": {"O": [2.25, 2.25, 2.28, 2.28]}, "guest_off_its_site_Å": 0.33, "largest_move_of_a_host_atom_Å": 0.92, "the_cell's_moment_μB": 0, "highest_filled_orbital": {"eV": 1.46, "percent_on_the_guest": 4}, "lowest_empty_orbital": {"eV": 7.21, "percent_on_the_guest": 2}}}}, "HSE06": {"moments_and_shares": "Hirshfeld's and Voronoi's, in our DFT code", "nearest_atoms_of_the_replaced_atom_Å": {"O": [1.61, 1.61, 1.61, 1.61]}, "by_charge": {"+4": {"is_settled": false, "nearest_atoms_Å": {"O": [2.39, 2.45, 2.5, 2.52, 2.7, 2.78, 2.8, 2.91]}, "guest_off_its_site_Å": 2.27, "largest_move_of_a_host_atom_Å": 1.88, "the_cell's_moment_μB": 0, "highest_filled_orbital": {"eV": 0.35, "percent_on_the_guest": 0}, "lowest_empty_orbital": {"eV": 6.24, "percent_on_the_guest": 2}}, "+3": {"is_settled": false, "nearest_atoms_Å": {"O": [2.2, 2.44, 2.56, 2.67]}, "guest_off_its_site_Å": 2.0, "largest_move_of_a_host_atom_Å": 1.57, "the_cell's_moment_μB": 1, "moment_on_the_guest_μB": 0.01, "highest_filled_orbital": {"eV": 1.72, "percent_on_the_guest": 2}, "lowest_empty_orbital": {"eV": 4.16, "percent_on_the_guest": 1}}, "+1": {"is_settled": false, "nearest_atoms_Å": {"O": [2.32, 2.37, 2.52, 2.57, 2.61, 2.62, 2.72, 2.77]}, "guest_off_its_site_Å": 1.75, "the_cell's_moment_μB": 1, "moment_on_the_guest_μB": 0.0, "highest_filled_orbital": {"eV": 1.43, "percent_on_the_guest": 2}, "lowest_empty_orbital": {"eV": 2.68, "percent_on_the_guest": 0}}, "0": {"is_settled": false, "nearest_atoms_Å": {"O": [2.27, 2.28, 2.52, 2.67, 2.7, 2.7, 2.72, 2.78]}, "guest_off_its_site_Å": 1.54, "the_cell's_moment_μB": 0, "highest_filled_orbital": {"eV": 1.53, "percent_on_the_guest": 0}, "lowest_empty_orbital": {"eV": 7.03, "percent_on_the_guest": 1}}, "-2": {"is_settled": false, "nearest_atoms_Å": {"O": [2.24, 2.24, 2.28, 2.28]}, "guest_off_its_site_Å": 0.33, "largest_move_of_a_host_atom_Å": 0.91, "the_cell's_moment_μB": 0, "highest_filled_orbital": {"eV": 1.47, "percent_on_the_guest": 3}, "lowest_empty_orbital": {"eV": 8.43, "percent_on_the_guest": 1}}}}, "DD-RSH-CAM": {"moments_and_shares": "Hirshfeld's and Voronoi's, in our DFT code", "nearest_atoms_of_the_replaced_atom_Å": {"O": [1.59, 1.59, 1.59, 1.59]}, "by_charge": {"+4": {"is_settled": false, "nearest_atoms_Å": {"O": [2.38, 2.41, 2.46, 2.48, 2.69, 2.7, 2.81, 2.88]}, "guest_off_its_site_Å": 2.32, "largest_move_of_a_host_atom_Å": 1.93, "the_cell's_moment_μB": 0, "highest_filled_orbital": {"eV": 0.39, "percent_on_the_guest": 0}, "lowest_empty_orbital": {"eV": 11.34, "percent_on_the_guest": 4}}, "+3": {"is_settled": false, "nearest_atoms_Å": {"O": [2.16, 2.48, 2.57, 2.63]}, "guest_off_its_site_Å": 1.92, "largest_move_of_a_host_atom_Å": 1.52, "the_cell's_moment_μB": 1, "moment_on_the_guest_μB": 0.0, "highest_filled_orbital": {"eV": 1.95, "percent_on_the_guest": 2}, "lowest_empty_orbital": {"eV": 7.97, "percent_on_the_guest": 2}}, "+1": {"is_settled": false, "nearest_atoms_Å": {"O": [2.22, 2.48, 2.49, 2.59, 2.59, 2.63]}, "guest_off_its_site_Å": 1.71, "largest_move_of_a_host_atom_Å": 1.38, "the_cell's_moment_μB": 1, "moment_on_the_guest_μB": 0.01, "highest_filled_orbital": {"eV": 1.54, "percent_on_the_guest": 1}, "lowest_empty_orbital": {"eV": 7.2, "percent_on_the_guest": 1}}, "0": {"is_settled": false, "nearest_atoms_Å": {"O": [2.25, 2.26, 2.47, 2.65, 2.68, 2.76, 2.79]}, "guest_off_its_site_Å": 1.54, "largest_move_of_a_host_atom_Å": 1.39, "the_cell's_moment_μB": 0, "highest_filled_orbital": {"eV": 1.71, "percent_on_the_guest": 1}, "lowest_empty_orbital": {"eV": 10.96, "percent_on_the_guest": 2}}, "-1": {"is_settled": false, "nearest_atoms_Å": {"O": [2.18, 2.26, 2.26, 2.73]}, "guest_off_its_site_Å": 1.4, "largest_move_of_a_host_atom_Å": 1.24, "the_cell's_moment_μB": 1, "moment_on_the_guest_μB": 0.0, "highest_filled_orbital": {"percent_on_the_guest": 3}, "lowest_empty_orbital": {"eV": 7.96, "percent_on_the_guest": 0}}, "-2": {"is_settled": false, "nearest_atoms_Å": {"O": [2.23, 2.23, 2.26, 2.27]}, "guest_off_its_site_Å": 0.36, "largest_move_of_a_host_atom_Å": 0.95, "the_cell's_moment_μB": 0, "highest_filled_orbital": {"eV": 1.67, "percent_on_the_guest": 3}, "lowest_empty_orbital": {"eV": 11.59, "percent_on_the_guest": 1}}}}}, "structure": {"host": {"relaxed_in": "r²SCAN", "relaxed_by": "our DFT code", "cell": {"a": 4.92, "c": 5.416}, "sites": [["Si", "3a", 0.4689, 0, "2/3"], ["O", "6c", 0.1439, 0.7308, 0.5489]], "starting_structure": "a measured one from the Crystallography Open Database"}, "defect_in_r²SCAN": {"supercell_vectors_Å": [[-4.92, -8.521, 0.0], [-9.839, 0.0, 0.0], [0.0, 0.0, -10.832]], "the_16_nearest_atoms_from_the_guest_by_charge_Å": {"+4, not settled": [["O", -1.75, -1.66, 0.12], ["O", 2.32, 0.76, -0.27], ["O", -0.83, -0.16, -2.38], ["O", 1.0, 1.44, 1.84], ["O", 0.49, -2.28, 1.38], ["O", -0.25, 2.28, -1.54], ["O", 1.87, -1.41, -1.53], ["O", -2.27, -0.48, -1.8], ["Si", 2.19, 1.98, 0.82], ["O", -2.23, -1.7, -1.37], ["O", -0.91, 0.13, 2.98], ["Si", -0.91, -2.96, 0.8], ["Si", -0.33, 1.62, 2.78], ["Si", -0.49, 1.41, -2.91], ["Si", 3.11, -0.43, -1.09], ["O", -1.37, 2.55, 1.93]], "+3, not settled": [["O", -1.41, -1.68, 0.23], ["O", -0.71, -0.05, -2.32], ["O", 2.47, 0.72, -0.25], ["O", 1.24, 1.4, 1.92], ["O", -0.04, 2.37, -1.54], ["O", 0.82, -2.28, 1.49], ["O", 2.14, -1.46, -1.49], ["Si", -0.65, -2.88, 0.89], ["O", -0.68, 0.12, 3.09], ["Si", 2.39, 1.92, 0.86], ["Si", -0.28, 1.43, -2.87], ["Si", -0.07, 1.59, 2.86], ["O", -2.5, -0.31, -2.09], ["O", -1.11, 2.51, 1.99], ["Si", 3.32, -0.44, -1.02], ["O", -2.7, -1.46, -1.83]], "+1, not settled": [["O", 2.17, 0.48, -0.73], ["O", 1.05, 0.21, 2.1], ["O", 1.28, -2.16, 0.33], ["O", -0.33, -1.87, -1.76], ["O", -0.58, 1.77, -1.87], ["O", -2.5, 0.66, -0.56], ["O", 0.11, 2.46, 1.16], ["O", -2.16, -0.81, 1.47], ["Si", 0.74, 1.74, 2.5], ["Si", 0.88, -2.84, -1.16], ["Si", -2.1, 2.05, -1.33], ["O", 2.69, -1.89, 0.69], ["Si", -3.37, -0.16, 0.57], ["Si", 2.91, 1.8, -1.27], ["Si", -1.91, -2.25, 2.21], ["O", -1.45, -3.26, 1.04]], "0, not settled": [["O", 1.98, 0.24, -1.09], ["O", 0.76, 0.15, 2.16], ["O", 1.0, -2.31, 0.31], ["O", -0.66, 1.76, -1.91], ["O", -0.6, -1.88, -1.82], ["O", -0.04, 2.45, 1.15], ["O", -2.59, 0.61, -0.56], ["O", -2.21, -1.04, 1.27], ["Si", 0.59, 1.66, 2.5], ["O", 2.4, -1.96, 0.63], ["Si", 0.57, -2.88, -1.22], ["Si", -2.19, 1.98, -1.37], ["Si", 2.74, 1.56, -1.39], ["Si", -3.43, -0.26, 0.54], ["Si", 0.42, 2.19, -3.08], ["O", -2.13, 3.18, -0.28]], "-1, not settled": [["O", -0.47, -1.45, -1.58], ["O", 0.13, 2.24, -0.39], ["O", 2.04, -0.24, 1.03], ["O", -0.78, -1.96, 1.72], ["O", -2.67, -0.76, 0.45], ["O", 2.06, 0.36, -1.88], ["O", -0.88, 1.85, 2.05], ["Si", 0.09, 2.8, 1.06], ["O", -2.61, 0.94, -1.48], ["Si", -2.26, -2.21, 1.09], ["Si", 2.63, -1.67, 1.28], ["Si", 0.03, -2.52, -2.58], ["O", 1.5, 2.76, 1.87], ["Si", -3.61, 0.04, -0.6], ["O", 2.66, -2.6, -0.07], ["O", -0.92, 2.03, -3.04]], "-2, not settled": [["O", -1.35, -1.68, -0.65], ["O", -1.33, 1.7, 0.63], ["O", 1.37, 0.31, -1.8], ["O", 1.37, -0.29, 1.8], ["Si", 1.87, -1.74, 2.02], ["Si", 1.87, 1.76, -2.01], ["Si", -0.88, -2.58, -1.83], ["Si", -0.88, 2.59, 1.83], ["O", 1.81, -2.69, 0.66], ["O", 1.81, 2.71, -0.65], ["O", -1.55, -2.01, 2.28], ["O", -1.55, 2.02, -2.28], ["O", 0.69, -2.53, -2.3], ["O", 0.69, 2.54, 2.3], ["O", -3.52, 0.86, -1.05], ["O", -3.52, -0.84, 1.05]]}}}, "notes": {"on all the methods": ["Charges from +4 to −2 were calculated, in a supercell of 72 atoms whose images lie 9.8 Å apart. There, at one mean-value k-point, away from Γ, VASP relaxed 47 defect structures with PBEsol, and then, with r²SCAN, the best at each charge that the defect held. A relaxation stops, often at its first step in the second functional, once it is predicted to gain under 4 meV more in the first or 8 meV in the second (16 after its first step), and that gain is counted. One that runs out of steps may have up to 50 meV left. The size correction (after Kumagai and Oba) uses a static permittivity of 4.4 to 4.6 by axis.", "Only the nearest neighbours are listed, so longer bonds may be left out.", "Every value leaves out spin–orbit coupling, which in r²SCAN hardly changes the host's gap.", "The host was relaxed with its symmetry kept. On a coarser k-mesh that both codes took, VASP's gap with the supercell's PAW files differs from our DFT code's in HSE06 by −0.005 eV (−0.1%), and in DD-RSH-CAM by −0.001 eV (+0.0%).", "DD-RSH-CAM's share of exact exchange comes from the electronic permittivity in r²SCAN, and wasn't made self-consistent. Fitted to the screening in the random-phase approximation on r²SCAN's bands, its inverse range is 1.42 Å⁻¹.", "The search can miss a lower structure. In the quickest 59 settled defects of a random sample, twelve further random starting structures at each charge that they held lowered the least energy at some Fermi level by over 0.1 eV in 8, in r²SCAN's first supercell, and by up to 1.3 eV (26% of that gap). This record's search had no such random structures.", "To scale any error here, 0.1 eV is 1.3% of this crystal's gap in HSE06. The tests and other runs of ours that the methods' notes cite mostly used earlier builds of the programs."], "on r²SCAN": ["The band edges are HSE06's, by our DFT code, 7.8 eV apart, with the top placed by VASP. Aligned by the mean electrostatic potential, HSE06's valence-band top lies 0.89 eV below r²SCAN's, and its conduction-band bottom 0.30 eV above r²SCAN's, whose gap is 6.60 eV with the supercell's settings. Unless it is said below, a deep level stays put while those edges move, so its depth changes by that edge's shift.", "The defect's levels aren't settled, since at a charge of +2 a run didn't finish or didn't settle.", "The study goes on without counting those runs of the defect, so none of the numbers below is settled. As the Fermi level rises through the gap, the defect's charge goes from +4 to +3, then +1, then 0, then −1, then −2. (+4/+3) lies 0.27 eV above the valence-band top and 7.53 eV below the conduction-band bottom. (+3/+1) lies 1.50 eV above the valence-band top and 6.29 eV below the conduction-band bottom. That comes from the closed shell's own orbital, counted from the band edge, which avoids the self-interaction that spreads such a carrier. This level moves with that edge, so HSE06's shift is no part of its depth.", "At a charge of −2, it has 4 O at 2.25 to 2.28 Å, where Si had 4 O at 1.61 Å, and lies 0.3 Å off the site, and 4 O atoms have moved 0.7 to 0.9 Å away from the defect's site. At a charge of 0, it has 8 O at 2.27 to 2.76 Å, where Si had 4 O at 1.61 Å (of which 1 O is now 3.16 Å away), and lies 1.6 Å off the site, and 2 O atoms have moved 1.3 to 1.5 Å off their sites, and two O have formed a bond of 1.48 Å. At a charge of +1, with one unpaired electron and 83% of the atoms' spin on two O, it has 8 O at 2.34 to 2.73 Å, where Si had 4 O at 1.61 Å (of which 1 O is now 3.35 Å away), and lies 1.7 Å off the site, and 3 O atoms have moved 1.2 to 1.5 Å off their sites, and two O have formed a bond of 1.48 Å. At a charge of +3, with one unpaired electron and 81% of the atoms' spin on two O, it has 4 O at 2.21 to 2.68 Å, where Si had 4 O at 1.61 Å (of which 2 O are now 3.28 to 3.57 Å away), and lies 2.0 Å off the site, and one O atom has moved 2.0 Å off its site, and two O have formed a bond of 1.20 Å. At a charge of +4, it has 8 O at 2.41 to 2.94 Å, where Si had 4 O at 1.61 Å (of which 1 O is now 3.12 Å away), and lies 2.2 Å off the site, and one O atom has moved 1.9 Å off its site, and two O have formed a bond of 1.29 Å. At a charge of −1 the defect has the trapped hole. 88% of its orbital is on one O. The O's bond to Si, of 1.55 Å, lengthens by 0.09 Å, and its bond to Sr, of 2.28 Å, lengthens by 0.53 Å. The angle between those two bonds opens from 115° to 127°.", "Where the energy is below zero, the defect would form until it had moved the Fermi level.", "At a charge of −1 the defect can capture an electron from the conduction-band bottom, which frees 3.47 eV. Its luminescence isn't settled, since its levels aren't, so these numbers are only for information. The atoms then move, by 12.3 amu^½ Å in mass-weighted distance, and give 2.00 eV to phonons, so the emission peaks at 1.47 eV. Of that relaxation, 0.56 eV is the correction for the cell's size, mostly for the ions' polarisation beyond it. The motion and its forces are only those within the cell. By the forces that set off that motion, the phonons' mean energy is 73 meV, and so the Huang–Rhys factor is 27. That makes the band 0.90 eV wide at half its height in the cold, and 0.96 eV at 300 K. The two states' parabolas cross 0.27 eV up, which is the classical barrier to capture without light. Any error in HSE06's gap passes into these energies.", "At a charge of +4, +2 and −2 at least one starting structure didn't settle, or moved atoms too far out for this cell, and is left out. At a charge of +4, +3, +1 and 0 even the tetrahedra far from the defect turn, though they keep their bonds, so the energy there depends more than usual on the cell's size. That near the valence-band top, and at so high a charge, (+4/+3) may not lie in the gap at all, given the error of the correction for the cell's size.", "The chemical potentials rest on energies at 0 K in r²SCAN, by our DFT code, of the elements, the host and any competing phases, each relaxed within its symmetry and searched for lower magnetic states in small cells. Those phases were picked from lists of known and predicted crystals by earlier calculations and learned potentials' estimates, so one may have been missed. Unmeasured cells that seem to be only the host with a little of the guest weren't counted.", "At a charge of +3 and +4 it has moved so far that it is really an interstitial beside a vacancy.", "This Sr has no valence electron left to give once the defect's charge is −2, so at 0 and +4 the further holes are on the host's atoms."], "on HSE06": ["The defect's levels aren't settled, since at a charge of +2 a run didn't finish or didn't settle. The study goes on without counting those runs of the defect, so none of the numbers below is settled.", "Our DFT code then relaxed the perfect cell and 13 of the defect's structures in HSE06, on the same lattice. The perfect cell's atoms moved by up to 0.02 Å, which gained 0.04 eV, and the defect's structures were given the same moves beforehand. The valence-band top and the gap of 7.82 eV are HSE06's by our DFT code for the crystal's own cell, whose atoms were relaxed likewise, but on a k-mesh and with its symmetry kept. That widened the gap by 0.03 eV.", "At each structure's end our DFT code searched for a lower electronic state, with the net spin free. The atoms were held in that search, so it can miss a state that is lower only once they have moved. For the states that count it found none more than 0.03 eV lower.", "At a charge of +4 the defect was also relaxed from the structure and spin that it has in DD-RSH-CAM, which gave no clearly lower state that it holds tightly. At a charge of +3 the defect was also relaxed from the structure and spin that it has in DD-RSH-CAM, which gave the state that counts, whose gain on relaxing is from there. At a charge of +1 the defect was also relaxed from the structure and spin that it has in DD-RSH-CAM, which gave no clearly lower state that it holds tightly. At a charge of 0 the defect was also relaxed from the structure and spin that it has in DD-RSH-CAM, which gave no clearly lower state that it holds tightly. At a charge of −1 the defect was also relaxed from the structure and spin that it has in DD-RSH-CAM, which gave no clearly lower state that it holds tightly.", "It takes more than one electron at once (negative U), and there the charge −1 lies 0.26 eV higher.", "That study's energy at a charge of −1 isn't plain r²SCAN's, whose self-interaction tends to spread a carrier. The trapped hole's energy is taken from its orbital, as calculated in the same structure without that carrier.", "At a charge of −2, it has 4 O at 2.24 to 2.28 Å, where Si had 4 O at 1.61 Å, and lies 0.3 Å off the site, and 4 O atoms have moved 0.7 to 0.9 Å away from the defect's site. At a charge of 0, it has 7 O at 2.27 to 2.72 Å, where Si had 4 O at 1.61 Å (of which 1 O is now 3.14 Å away), and lies 1.5 Å off the site, and 2 O atoms have moved 1.3 to 1.5 Å off their sites, and two O have formed a bond of 1.44 Å. At a charge of +1, with one unpaired electron and 89% of the atoms' spin on two O, it has 8 O at 2.32 to 2.77 Å, where Si had 4 O at 1.61 Å (of which 1 O is now 3.35 Å away), and lies 1.7 Å off the site, and 2 O atoms have moved 1.2 to 1.5 Å off their sites, and two O have formed a bond of 1.43 Å. At a charge of +3, with one unpaired electron and 96% of the atoms' spin on three O, it has 4 O at 2.20 to 2.67 Å, where Si had 4 O at 1.61 Å (of which 2 O are now 3.12 to 3.60 Å away), and lies 2.0 Å off the site, and one O atom has moved 1.6 Å off its site, and two O have formed a bond of 1.16 Å. At a charge of +4, it has 8 O at 2.39 to 2.91 Å, where Si had 4 O at 1.61 Å (of which 1 O is now 3.08 Å away), and lies 2.3 Å off the site, and one O atom has moved 1.9 Å off its site, and two O have formed a bond of 1.26 Å.", "The defect's own relaxation in HSE06 gained 0.10 eV at +4, 0.98 eV at +3, 0.09 eV at +2, 0.08 eV at +1, 0.07 eV at 0, 0.02 eV at −1 and 0.02 eV at −2. Methods can differ by half an eV or more on such a carrier, even on one structure.", "At a charge of 0 the defect can capture an electron from the conduction-band bottom, which frees 4.17 eV. Its luminescence isn't settled, since its levels aren't, so these numbers are only for information. The atoms then rearrange, by 16.8 amu^½ Å in mass-weighted distance, and give 4.28 eV to phonons, which is more than that, so it gives off no light. Of that relaxation, 0.34 eV is the correction for the cell's size, mostly for the ions' polarisation beyond it. The motion and its forces are only those within the cell. An atom moves by 1.5 Å or more, even to the nearest copy of the final structure. By the forces that set off that motion, the phonons' mean energy is 100 meV, and so the Huang–Rhys factor is 43. The two states' parabolas cross 0.00 eV up, which is the classical barrier to capture without light. Any error in HSE06's gap passes into these energies. This capture is at the level (0/−1), 3.66 eV above the valence-band top and 4.17 eV below the conduction-band bottom. That isn't among the levels above, since the state at a charge of −1 misses being stable by 0.26 eV where it comes nearest. In that state, with one unpaired electron and 83% of the atoms' spin on one O, it has 3 O at 2.17 to 2.30 Å, where Si had 4 O at 1.61 Å (of which 1 O is now 2.80 Å away), and lies 1.3 Å off the site, and one O atom has moved 1.2 Å away from the defect's site.", "At a charge of +4, +2 and −2 at least one starting structure didn't settle, or moved atoms too far out for this cell, and is left out. At a charge of +4, +3, +1 and 0 even the tetrahedra far from the defect turn, though they keep their bonds, so the energy there depends more than usual on the cell's size. That near the valence-band top, and at so high a charge, (+4/+3) may not lie in the gap at all, given the error of the correction for the cell's size.", "At a charge of +3 and +4 it has moved so far that it is really an interstitial beside a vacancy.", "This Sr has no valence electron left to give once the defect's charge is −2, so at 0 and +4 the further holes are on the host's atoms."], "on DD-RSH-CAM": ["The defect's levels aren't settled, since at a charge of +2 a run didn't finish or didn't settle. The study goes on without counting those runs of the defect, so none of the numbers below is settled.", "Our DFT code then relaxed the perfect cell and 13 of the defect's structures in DD-RSH-CAM, on the same lattice. The perfect cell's atoms moved by up to 0.10 Å, which gained 1.10 eV, and the defect's structures were given the same moves beforehand. The valence-band top and the gap of 10.96 eV are DD-RSH-CAM's by our DFT code for the crystal's own cell, whose atoms were relaxed likewise, but on a k-mesh and with its symmetry kept. That widened the gap by 0.13 eV. DD-RSH-CAM's share of exact exchange falls from 100% at short range to 42% at long range, which is the inverse of the crystal's electronic permittivity, and is half way between at 0.3 Å.", "At each structure's end our DFT code searched for a lower electronic state, with the net spin free. The atoms were held in that search, so it can miss a state that is lower only once they have moved. For the states that count it found none more than 0.03 eV lower.", "At a charge of +4 the defect was also relaxed from the structure and spin that it has in HSE06, which gave no clearly lower state that it holds tightly. At a charge of +3 the defect was also relaxed from the structure and spin that it has in HSE06, which gave no clearly lower state that it holds tightly. At a charge of +1 the defect was also relaxed from the structure and spin that it has in HSE06, which gave no clearly lower state that it holds tightly. At a charge of 0 the defect was also relaxed from the structure and spin that it has in HSE06, which gave no clearly lower state that it holds tightly. At a charge of −1 the defect was also relaxed from the structure and spin that it has in HSE06, which gave no clearly lower state that it holds tightly.", "That puts (+4/+3) 7.53 eV, (+3/+1) 6.29 eV, (+1/0) 5.76 eV and (−1/−2) 3.47 eV below HSE06's conduction-band bottom. That study's energy at a charge of −1 isn't plain r²SCAN's, whose self-interaction tends to spread a carrier. The trapped hole's energy is taken from its orbital, as calculated in the same structure without that carrier.", "At a charge of −2, it has 4 O at 2.23 to 2.27 Å, where Si had 4 O at 1.59 Å, and lies 0.4 Å off the site, and 4 O atoms have moved 0.7 to 1.0 Å away from the defect's site. At a charge of −1, with one unpaired electron and 90% of the atoms' spin on one O, it has 3 O at 2.18 to 2.26 Å, where Si had 4 O at 1.59 Å (of which 1 O is now 2.87 Å away), and lies 1.4 Å off the site, and one O atom has moved 1.2 Å away from the defect's site. At a charge of 0, it has 5 O at 2.25 to 2.68 Å, where Si had 4 O at 1.59 Å (of which 1 O is now 3.10 Å away), and lies 1.5 Å off the site, and 3 O atoms have moved 1.1 to 1.4 Å off their sites, and two O have formed a bond of 1.40 Å. At a charge of +1, with one unpaired electron and 89% of the atoms' spin on one O, it has 6 O at 2.22 to 2.63 Å, where Si had 4 O at 1.59 Å (of which 1 O is now 3.28 Å away), and lies 1.7 Å off the site, and 3 O atoms have moved 1.1 to 1.4 Å off their sites, and two O have formed a bond of 1.40 Å. At a charge of +3, with one unpaired electron and 96% of the atoms' spin on three O, it has 3 O at 2.16 to 2.57 Å, where Si had 4 O at 1.59 Å (of which 2 O are now 3.21 to 3.64 Å away), and lies 1.9 Å off the site, and one O atom has moved 1.5 Å off its site, and two O have formed a bond of 1.16 Å.", "The defect's own relaxation in DD-RSH-CAM gained 1.54 eV at +4, 1.63 eV at +3, 0.81 eV at +2, 1.33 eV at +1, 0.99 eV at 0, 0.31 eV at −1 and 0.27 eV at −2. Methods can differ by half an eV or more on such a carrier, even on one structure.", "At a charge of 0 the defect can capture an electron from the conduction-band bottom, which frees 5.62 eV. Its luminescence isn't settled, since its levels aren't, so these numbers are only for information. The atoms then rearrange, by 15.2 amu^½ Å in mass-weighted distance, and give 5.31 eV to phonons, so the emission peaks at 0.32 eV. Of that relaxation, 0.38 eV is the correction for the cell's size, mostly for the ions' polarisation beyond it. The motion and its forces are only those within the cell. An atom moves by 1.5 Å or more, even to the nearest copy of the final structure. By the forces that set off that motion, the phonons' mean energy is 105 meV, and so the Huang–Rhys factor is 50. That makes the band 1.76 eV wide at half its height in the cold, and 1.79 eV at 300 K. The two states' parabolas cross 0.00 eV up, which is the classical barrier to capture without light. Any error in DD-RSH-CAM's gap passes into these energies.", "At a charge of +4, +2 and −2 at least one starting structure didn't settle, or moved atoms too far out for this cell, and is left out. At a charge of +4, +3, +1, 0 and −1 even the tetrahedra far from the defect turn, though they keep their bonds, so the energy there depends more than usual on the cell's size.", "This Sr has no valence electron left to give once the defect's charge is −2, so at 0 the further holes are on the host's atoms."]}, "run_times": ["HSE06 single point, with a search for lower states, in our DFT code (72 atoms): 142 s on 8 vCPUs (AMD EPYC).", "HSE06 relaxation, with a search for lower states, in our DFT code, 2 runs (72 atoms): 133 to 1,417 s each on 8 vCPUs (AMD EPYC, Intel Xeon).", "HSE06 band edges of the host in our DFT code (9 atoms): 10 s on 16 vCPUs (AMD EPYC).", "HSE06 relaxation of the host's own cell in our DFT code (9 atoms): 19 s on 8 vCPUs (AMD EPYC).", "HSE06 band edges of the host in our DFT code (9 atoms): 29 s on 8 vCPUs (Intel Xeon).", "HSE06 relaxation, with a search for lower states, in our DFT code, 10 runs (72 atoms): 14 to 44 s each on one H200.", "HSE06 relaxation, with a search for lower states, in our DFT code, 4 runs (72 atoms): 14 to 30 s each on one H100.", "DD-RSH-CAM single point, with a search for lower states, in our DFT code (72 atoms): 212 s on 8 vCPUs (AMD EPYC).", "DD-RSH-CAM relaxation, with a search for lower states, in our DFT code, 2 runs (72 atoms): 233 to 3,073 s each on 8 vCPUs (AMD EPYC, Intel Xeon).", "DD-RSH-CAM band edges of the host in our DFT code (9 atoms): 22 s on 16 vCPUs (AMD EPYC).", "DD-RSH-CAM relaxation of the host's own cell in our DFT code (9 atoms): 56 s on 8 vCPUs (AMD EPYC).", "DD-RSH-CAM band edges of the host in our DFT code (9 atoms): 30 s on 8 vCPUs (AMD EPYC).", "DD-RSH-CAM relaxation, with a search for lower states, in our DFT code, 12 runs (72 atoms): 26 to 70 s each on one H200.", "DD-RSH-CAM relaxation, with a search for lower states, in our DFT code, 2 runs (72 atoms): 27 to 51 s each on one H100.", "HSE06 single point, with a search for lower states, in our DFT code (72 atoms): 16 s on one H200.", "DD-RSH-CAM single point, with a search for lower states, in our DFT code (72 atoms): 23 s on one H200."]}